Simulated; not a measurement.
{"formula": "Tl5GaS4", "space_group": "Pmmn", "property": "relaxed structure and formation energy", "method": {"name": "r²SCAN+rVV10", "program": "our DFT code", "known_error": "On layered crystals in our tests, it missed measured formation enthalpies by 0.08 eV per atom and volumes by 1.9% on average. Its competing phases and elements may have used any of our builds. Put on one zero, their energies agreed within 0.13 meV per atom in nine of ten, but about one magnetic run in fifty ended in another state."}, "notes": ["A learned potential took the relaxation's first steps, and DFT finished it. No distortion of lower symmetry was looked for, except any that an order of spins or orbitals brings, so the crystal may be unstable against one.", "The values with spin–orbit coupling rest on a further run, with no atom moved. All the others leave it out. In our tests on six compounds, our DFT code and VASP differed by 0.01 eV per atom on average in the coupling's effect on the formation energy.", "The hull is built from a list of measured and predicted phases of these elements, in the same method. Most of those were relaxed by a learned potential and then loosely by DFT, which in a few left the potential's cell as it was.", "Without spin–orbit coupling, which lowers free atoms of Tl, Pb, Bi and Po, the cohesive energy is too high.", "A label such as Tl1 counts that element's sites, in the structure's order.", "The formation energy is relative to hcp Tl, α-Ga and orthorhombic S₈.", "Our list of phases has no other structure of this formula, so none was compared.", "Without spin–orbit coupling, a narrow gap in r²SCAN+rVV10 of a compound of Sb, Te, Hg or Tl can be too wide as well as too narrow."], "values": {"formation_energy_eV_per_atom": -0.508, "energy_above_hull_meV_per_atom": 51, "cohesive_energy_eV_per_atom": 3.22, "band_gap_eV": 1.12, "gap_is_direct": false, "least_direct_gap_eV": 1.28, "density_g_per_cm3": 7.0, "volume_Å3_per_atom": 28.94, "magnetic_order": "none", "formation_energy_with_spin_orbit_eV_per_atom": -0.45, "band_gap_with_spin_orbit_eV": 1.03, "least_direct_gap_with_spin_orbit_eV": 1.19, "dimensions_of_bonding": 2, "is_polar": false, "nearest_neighbours_Å": {"Ga–S": 2.27, "Tl–S": 2.83}, "neighbours": {"Tl1": "4 S (2 at 2.83 and 2 at 3.11 Å) and 4 Tl at 3.56 Å", "Tl2": "3 S (1 at 2.87, 1 at 3.07 and 1 at 3.10 Å) and 3 Tl (1 at 3.44, 1 at 3.47 and 1 at 3.56 Å) [1 more S at 3.58 Å]", "Ga": "4 S (2 at 2.27 and 2 at 2.29 Å) [GaS₄ tetrahedron]", "S1": "1 Ga at 2.29 Å and 5 Tl (2 at 2.87, 2 at 3.10 and 1 at 3.11 Å)", "S2": "1 Ga at 2.27 Å and 3 Tl (1 at 2.83 and 2 at 3.07 Å)"}, "shortest_distances_of_other_pairs_Å": {"Tl–Ga": 3.65}, "lowest_mixture_of_other_formulas": [{"formula": "Tl2S", "space_group": "P3", "share_of_atoms": 0.6, "formation_energy_eV_per_atom": -0.418, "structure_is_from": "the Materials Project"}, {"formula": "TlGaS2", "space_group": "C2/c", "share_of_atoms": 0.4, "formation_energy_eV_per_atom": -0.77, "structure_is_from": "the Materials Project"}], "energy_above_that_mixture_meV_per_atom": 51}, "structure": {"origin_choice": 2, "cell": {"a": 7.824, "b": 9.996, "c": 7.402}, "sites": [["Tl", "2a", 0.25, 0.25, 0.0496], ["Tl", "8g", 0.0302, 0.056, 0.7195], ["Ga", "2b", 0.25, 0.75, 0.8563], ["S", "4e", 0.25, 0.5605, 0.0308], ["S", "4f", 0.5094, 0.25, 0.3158]], "relaxed_in": "r²SCAN+rVV10", "before_relaxation": {"source": "a calculated one from the Alexandria database", "space_group": "Pmmn", "origin_choice": 2, "cell": {"a": 8.13, "b": 10.195, "c": 7.621}, "sites": [["Tl", "2a", 0.25, 0.25, 0.0522], ["Tl", "8g", 0.0278, 0.0487, 0.7287], ["Ga", "2b", 0.25, 0.75, 0.8584], ["S", "4e", 0.25, 0.5601, 0.0274], ["S", "4f", 0.5145, 0.25, 0.3087]]}}, "notes_on_the_results": {"notes": ["Through its 4 S, Tl1 shares edges with 4 Tl, and corners with 4 Tl (Tl–S–Tl 70°) and 4 Ga. Through its 3 S, Tl2 shares edges with 2 Tl and 1 Ga, and corners with 6 Tl (Tl–S–Tl 67 to 169°) and 1 Ga. Through its 4 S, Ga shares edges with 4 Tl, and corners with 8 Tl.", "The strongest bonds, judged by their lengths, form layers, and the shortest contact between those is Tl–Tl at 3.47 Å.", "No moments survive from a start with parallel spins.", "The band gap is indirect, from the zone-boundary point k = (0.5, 0.5, 0) to a point near k = (0, 0, 0.14). The least direct gap lies at a point near k = (0, 0, 0.15). Here k is in the reciprocal axes of the conventional cell."]}, "run_times": {"relaxation_and_ground_state": ["The learned potential PET-MAD, first guess at the structure, which DFT may not use (20 atoms): 11 s on 4 vCPUs (AMD EPYC).", "Our DFT code, r²SCAN+rVV10 single point, 2 runs (20 atoms): 9 s (18 k-points) and 23 s (3×3×3 k-mesh, spin-polarised) on 4 vCPUs.", "Our DFT code, r²SCAN+rVV10 relaxation (20 atoms, 3×3×3 k-mesh, 8 steps): 76 s on 4 vCPUs (Intel Xeon 6975P-C).", "Our DFT code, r²SCAN+rVV10 relaxation (20 atoms, 72 k-points, 2 steps): 10 s on 16 vCPUs (Intel Xeon).", "Our DFT code, r²SCAN+rVV10 single point with band energies (20 atoms, 3×3×3 k-mesh, bands at 43 k-points): 17 s on 16 vCPUs (Intel Xeon).", "Our DFT code, r²SCAN+rVV10 single point with band energies, 4 runs (20 atoms, 3×3×3 k-mesh): from 10 s (bands at 7 k-points) to 34 s (bands at 14 k-points) on 4 vCPUs, summing to 92 s.", "Our DFT code, r²SCAN+rVV10+SOC single point with band energies (20 atoms, 18 k-points, bands at 15 k-points): 3 s on one H100 GPU.", "Together these used 21 vCPU-minutes and 3 s of an H100."]}}